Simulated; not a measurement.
{"formula": "ScVP", "space_group": "P4/nmm", "property": "relaxed structure and formation energy", "method": {"name": "r²SCAN", "program": "dft", "known_error": "On compounds other than oxides and halides in our tests, it missed measured formation enthalpies by 0.06 eV per atom and volumes by 1.6% on average. Its competing phases and elements may have used any of our builds. Put on one zero, their energies agreed within 0.13 meV per atom in nine of ten, but about one magnetic run in fifty ended in another state."}, "notes": ["A learned potential took the relaxation's first steps, and DFT finished it. No distortion of lower symmetry was looked for, except any that an order of spins or orbitals brings, so the crystal may be unstable against one.", "The hull is built from a list of measured and predicted phases of these elements, in the same method. Most of those were relaxed by a learned potential and then loosely by DFT, which in a few left the potential's cell as it was.", "In our tests the cohesive energies of 22 transition metals missed by 0.4 eV per atom on average, and a compound carries its elements' errors in proportion.", "The states at the Fermi level are averaged over about 0.1 eV."], "caution": "Some of these results are doubtful; see the notes after them.", "structure": {"origin_choice": 2, "cell": {"a": 3.618, "c": 6.997}, "sites": [["Sc", "2c", 0.25, 0.25, 0.3585], ["V", "2a", 0.75, 0.25, 0], ["P", "2c", 0.25, 0.25, 0.7558]], "relaxed_in": "r²SCAN", "before_relaxation": {"source": "a calculated one from the Alexandria database", "space_group": "P4/nmm", "origin_choice": 2, "cell": {"a": 3.628, "c": 7.002}, "sites": [["Sc", "2c", 0.25, 0.25, 0.3582], ["V", "2a", 0.75, 0.25, 0], ["P", "2c", 0.25, 0.25, 0.7545]]}}, "values": {"formation_energy_eV_per_atom": -1.18, "energy_above_hull_meV_per_atom": 0, "cohesive_energy_eV_per_atom": 5.21, "band_gap_eV": 0.0, "states_at_fermi_level_per_eV_per_atom": 0.5, "unenhanced_sommerfeld_coefficient_mJ_per_K2_per_mol_of_atoms": 1.18, "density_g_per_cm3": 4.6, "volume_Å3_per_atom": 15.27, "magnetic_order": "none", "dimensions_of_bonding": 3, "is_polar": false, "nearest_neighbours_Å": {"V–P": 2.49, "Sc–P": 2.68}, "neighbours": {"Sc": "5 P (4 at 2.68 and 1 at 2.78 Å), 4 V at 3.09 Å and 8 Sc (4 at 3.24 and 4 at 3.62 Å)", "V": "4 P at 2.49 Å, 4 V at 2.56 Å and 4 Sc at 3.09 Å [VP₄ tetrahedron, angles 93 to 118°]", "P": "4 V at 2.49 Å and 5 Sc (4 at 2.68 and 1 at 2.78 Å)"}, "lowest_mixture_of_other_formulas": [{"formula": "ScP", "space_group": "Fm-3m", "share_of_atoms": 0.667, "formation_energy_eV_per_atom": -1.693, "structure_is_from": "the Materials Project"}, {"formula": "V", "share_of_atoms": 0.333}], "energy_above_that_mixture_meV_per_atom": -52}, "notes_on_the_results": {"notes": ["Through its 5 P, Sc shares edges with 8 Sc and 4 V, and corners with 4 Sc (Sc–P–Sc 145°) and 12 V. Through its 4 P, V shares edges with 4 Sc and 4 V, and corners with 12 Sc and 4 V (V–P–V 93°).", "The formation energy is relative to hcp Sc (ferromagnetic in r²SCAN, unlike the real metal; the moments lower that metal by about 40 meV per Sc atom), bcc V and black P (measured enthalpies usually start from red P or else from white P, which lies higher).", "Learned potentials relaxed some other structures of this formula and put them higher, and DFT didn't calculate them, so one may still be lower. The nearest is in space group Pnma, and is estimated to lie about 35 meV per atom higher.", "The relaxed crystal is itself among the listed phases, one from Alexandria.", "No lower state came from starting with parallel or opposed spins."]}, "run_times": {"relaxation_and_ground_state": ["The learned potential PET-OMat, first guess at the structure, which DFT may not use (6 atoms): 11 s on 4 vCPUs (AMD EPYC).", "r²SCAN single point, 10 runs: from 6 s (6 atoms, 512 k-points, light settings) to 30 s (12 atoms, 256 k-points, spin-polarised, light settings) on 4 vCPUs (AMD EPYC), summing to 2.0 min.", "r²SCAN single point, 2 runs (12 atoms, spin-polarised, light settings): 14 s (256 k-points) and 19 s (243 k-points) on 16 vCPUs (AMD EPYC).", "r²SCAN relaxation (6 atoms, 400 k-points, 5 steps): 12 s on 4 vCPUs (AMD EPYC).", "r²SCAN single point with band energies (6 atoms, 486 k-points, bands at 234 k-points): 12 s on 4 vCPUs (AMD EPYC).", "Together these used 19 vCPU-minutes."]}}